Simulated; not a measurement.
{"formula": "LaCoH6", "space_group": "R-3m", "property": "orbital make-up of the electronic states", "method": {"name": "r²SCAN, with Löwdin's projections of the states", "program": "our DFT code", "known_error": "In our tests on 61 crystals, our DFT code and VASP agreed within 0.05 eV on a centre and 1 point on a share nine times in ten, but another choice of orbitals often changes a share by 10 to 60% of itself, and typically moves a centre by 0.1 eV, or by 0.3 for an early metal's d and 0.7 for a metal's p."}, "notes": ["Our DFT code projects the states on free atoms' orbitals, made orthogonal by Löwdin's method, and our own script averages over energy, so counts and shares are approximate.", "A shell's centre is the mean energy of the middle 80% of its filled states, over all its element's atoms, and its marks are the means around their 10% and 90% points. Its count includes its share of the bonds, so a formally empty shell has one too.", "Energies are from the valence-band top, and states are counted down to −12 eV, or −17 for La 5d. A shell may have gaps between its marks, so its centre is a mean and needn't be a level. Weight in a distant band can pull a mark far out, and the centre too.", "The shares of the highest filled and the lowest empty state are means over any states that are degenerate with them. Those within 0.3 eV can differ, since a flatter band nearby can outweigh that state.", "The rest of the states lies in shells that aren't named, such as most elements' outer s, or in no orbital, as between the atoms. Most metals' empty p shells aren't projected on, so their neighbours' counts and shares take in part of that weight.", "The d shell of La is wide enough to take in part of the neighbours' states, so its weight in the filled states can be too high.", "The f shell of La is empty in the free atom, so its count is mixed in from other states, and its weight in the filled states depends much on the projection.", "r²SCAN puts the empty f levels of La too low, so their share of the lowest empty states can be too high.", "The remaining notes are on the crystal's structure and ground state.", "The gap in r²SCAN is typically 20 to 30% too narrow, by our tests."], "structure": {"cell": {"a": 4.535, "c": 11.36}, "sites": [["La", "3a", 0, 0, 0], ["Co", "3b", 0, 0, 0.5], ["H", "18h", 0.1618, 0.8382, 0.4272]], "relaxed_in": "r²SCAN", "starting_structure": "a calculated one, made by putting other elements into a structure from the Materials Project or the Crystallography Open Database and relaxing it with the learned potential PET-OMat"}, "values": {"filled_shells": {"La 5d": {"electrons_per_atom": 1.8, "centre_eV": -2.73, "lower_mark_eV": -5.1, "upper_mark_eV": -0.9}, "La 4f": {"electrons_per_atom": 0.2, "centre_eV": -1.41, "lower_mark_eV": -3.2, "upper_mark_eV": -0.1}, "Co 3d": {"electrons_per_atom": 7.9, "centre_eV": -0.81, "lower_mark_eV": -3.4, "upper_mark_eV": -0.1}, "H 1s": {"electrons_per_atom": 1.1, "centre_eV": -2.83, "lower_mark_eV": -5.5, "upper_mark_eV": -1.1}}, "shares_within_0.3_eV_of_the_valence_band_top_percent": {"Co 3d": 93, "H 1s": 4, "La 4f": 1, "La 5d": 1, "the rest": 1}, "shares_within_0.3_eV_of_the_conduction_band_bottom_percent": {"Co 3d": 52, "La 5d": 34, "H 1s": 9, "La 4f": 3, "the rest": 1}, "shares_of_the_highest_filled_state_percent": {"Co 3d": 95, "H 1s": 3, "La 4f": 1, "the rest": 1}, "shares_of_the_lowest_empty_state_percent": {"Co 3d": 58, "La 5d": 35, "H 1s": 6}}, "ground_state": {"method": "r²SCAN", "program": "our DFT code", "energy_above_hull_meV_per_atom": 0, "magnetic_order": "none"}, "run_times": {"this_property": ["Our DFT code, r²SCAN single point with density of states (8 atoms, 7×7×7 k-mesh, 15×15×15 k-mesh for the density of states): 5 s on 16 vCPUs (AMD EPYC)."]}}